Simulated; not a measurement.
{"formula": "YFe2Al2C", "space_group": "P4/mmm", "property": "magnetic moments under pressure", "method": {"name": "r²SCAN, from cells of slightly less and more volume with the shape and atoms relaxed, at 0 K", "program": "dft", "known_error": "In our tests of r²SCAN on three strongly magnetic metals, the net moment's fall with pressure was within 12% of the measured one in two of them, but three times too small in YFe₂, and in 29 crystals whose d ln m/d ln V was 1 or more, another meta-GGA found no magnetic order in half, and typically differed by a factor of two in the rest."}, "notes": ["The remaining notes are on the crystal's structure and ground state.", "r²SCAN puts the magnetic metals Cr, Fe and Co too low in energy beside many of their compounds, so one that has been made can seem unstable, most of all where that element is among its competing phases.", "r²SCAN can give a metal moments that are too large, or that the real one lacks, and can choose the wrong order."], "caution": "The crystal's structure or ground state is in some doubt; see the notes after the results.", "structure": {"cell": {"a": 3.924, "c": 5.519}, "sites": [["Y", "1a", 0, 0, 0], ["Fe", "2e", 0, 0.5, 0.5], ["Al", "2h", 0.5, 0.5, 0.2316], ["C", "1b", 0, 0, 0.5]], "relaxed_in": "r²SCAN", "starting_structure": "a calculated one from the Alexandria database"}, "values": {"log_moment_slope_with_log_volume": 1.68, "hydrostatic_bulk_modulus_GPa": 124}, "ground_state": {"method": "r²SCAN", "program": "dft", "energy_above_hull_meV_per_atom": 141, "magnetic_order": "antiferromagnetic"}, "notes_on_the_results": {"notes": ["With 2% less and more volume (steps of 0.02 in ln V), and the shape and atoms relaxed, in the same magnetic order, the pressure changes by +2.60 and −2.37 GPa, which is a bulk modulus of 124 GPa. Each 1% of volume changes a by 0.29% and c by 0.41%.", "The integral of the spin density's size, which is 0.75 μB per atom, changes by −3.37% when squeezed and by +3.36% when stretched, so d ln m/d ln V is 1.68.", "The remaining notes are on the crystal's structure and ground state.", "In its magnetic order, a distortion strains the crystal by up to 0.4%, which is averaged out in the structure that is given."]}, "run_times": {"this_property": ["r²SCAN relaxation in a fixed cell, 6 runs (12 atoms, 600 k-points, spin-polarised): from 14 s (1 step) to 32 s (3 steps) on 16 vCPUs, summing to 2.4 min."]}}